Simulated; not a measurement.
{"formula": "AgIn2Ga", "space_group": "Amm2", "property": "optical response and colour of a metal", "method": {"name": "r²SCAN", "program": "dft", "known_error": "In our tests on 21 metals, its reflectance near 633 nm missed the measured one by 4 percentage points in the median, but by 19 to 28 in copper, TiN and AuAl₂, and in an earlier test by 38 in VN."}, "notes": ["The spectrum is that of independent particles, without local fields or spin–orbit coupling. The free electrons' damping isn't calculated, but taken as 0.1 eV. The transitions between bands are smeared by 0.1 eV, and their lifetimes, which would smooth peaks and dips, are left out.", "A reflectance is a flat surface's at normal incidence, and the colour is that of its mirror reflection in daylight. They and ε are means over polarisations. The film is free-standing and has that mean ε, and the sunlight is AM1.5G. The sphere is far smaller than the wavelength, and a value for a range is a mean over photon energy.", "r²SCAN puts the filled d bands of Ag too high, so any transitions from them begin too low, in a true metal by some tenths of an eV.", "The lowest plasmon is taken as the first energy at which ε₁ rises through zero with an ε₂ under 2, or under 5 if that zero is sharp. The strongest peak of energy loss can lie far higher. Over 8 eV ε₁ often grazes zero, so the plasmon can be many eV wide, and another zero could have counted. Its energy hasn't been tested against measurement."], "caution": "The crystal's structure or ground state is in some doubt; see the notes after the results.", "values": {"unscreened_plasma_energy_of_free_electrons_eV": 8.14, "least_unscreened_plasma_energy_over_polarisations_eV": 7.53, "polarisation_of_plasmon_and_onset": "along b", "lowest_plasmon_eV": 11.41, "interband_onset_eV": null, "reflectance_percent": {"450 nm": 80, "550 nm": 81, "633 nm": 82, "650 nm": 83}, "permittivity_at_633_nm": {"ε1": -27, "ε2": 19}, "interband_ε2": {"0.5 eV": 65, "0.75 eV": 81, "1 eV": 63, "1.25 eV": 51, "1.5 eV": 35, "2 eV": 18, "3 eV": 7.7, "5 eV": 2.1}, "plasmonic_quality_−ε1/ε2_at_633_nm": 1.4, "colour_CIELAB": {"L*": 92, "a*": 0, "b*": 0, "C*": 0}, "sunlight_absorbed_by_an_opaque_piece_percent": 17, "daylight_through_a_10_nm_film_percent": 16, "width_of_hyperbolic_range_eV": 0.0, "absorption_of_a_small_sphere_in_water_um2_per_um3": {"400 to 700 nm": 7.7, "700 to 1350 nm": 1.6}, "mean_interband_ε2_from_800_to_2500_nm": 61}, "structure": {"cell": {"a": 4.3, "b": 4.091, "c": 9.995}, "sites": [["Ag", "2a", 0, 0, 0], ["In", "2a", 0, 0, 0.2797], ["In", "2b", 0.5, 0, 0.5603], ["Ga", "2b", 0.5, 0, 0.8382]], "relaxed_in": "r²SCAN", "starting_structure": "a calculated one from the Alexandria database"}, "ground_state": {"method": "r²SCAN", "program": "dft", "energy_above_hull_meV_per_atom": 75, "magnetic_order": "none"}, "notes_on_the_results": {"notes": ["The free electrons' plasma energy is 8.14 eV (8.3 along a, 8.5 along b and 7.5 along c). The plasmon is given for light polarised along b, where the crystal conducts best. With the transitions between bands, the lowest plasmon lies at 11.41 eV, where that polarisation's ε₁ rises through zero and ε₂, with the free electrons' part, is 0.59.", "Up to 8 eV, the mean ε₂ of the transitions between bands has a local peak of 83 at 0.7 eV. For light polarised along b, the ε₂ of the transitions between bands is already over 1 at 0.3 eV, the lowest energy that is looked at, so no onset is given. A clear window, in which it stays under 1 just above the plasmon, is looked for only where the plasmon lies under 5 eV.", "At 633 nm, depending on the polarisation, it reflects 80% along a, 80% along b and 84% along c, a contrast of 4 points.", "The absorption of a small sphere of it in water has no strong, clear peak between 0.5 and 5 eV, but rises to 176 μm² per μm³ by 5 eV. The sphere's plasmon needs ε₁ near −3.5 and a small ε₂.", "The remaining notes are on the crystal's structure and ground state.", "The crystal's relaxation moved far from the starting structure."]}, "run_times": {"this_property": ["r²SCAN single point with independent-particle optics (4 atoms, 756 k-points, 378-point k-mesh for the optics, 57 bands, k·p interpolation between the k-points): 50 s on 4 vCPUs (AMD EPYC)."]}}